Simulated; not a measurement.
{"formula": "Fr2Mn3Cl8", "space_group": "C2/m", "property": "magnetic ordering temperature, exchange couplings and magnons", "method": {"name": "r²SCAN+U+rVV10 (U = 1.7 eV on Mn) fit to collinear orders' energies, with a classical Monte Carlo", "program": "The DFT code and UppASD 6.0.2", "known_error": "On oxides and fluorides with a U it was mostly too low, and came within a quarter of the measured ordering temperature for 7 of 9 in our first test but only 1 of 11 in a second, where it gave 0.1 to 2 times the measured one, and it was far too high for a ferromagnetic iodide."}, "notes": ["The couplings are from the energies of collinear orders, with the relaxed crystal held. 15 runs were made, in cells of up to 26 atoms. The k-meshes have 12 to 24 points.", "The Curie–Weiss temperature is much rougher than an ordering temperature, and can have the wrong sign where couplings compete.", "A coupling's neighbours are the number of such pairs that an atom of its first site has, on average.", "With the same couplings, quantum spins S would have mean-field and Curie–Weiss temperatures (S + 1)/S times as large as these classical ones.", "With a U the couplings and magnons may still be too strong. Classical spins order too low, which can hide that in the temperature.", "An element's sites are numbered as they come in the structure.", "The values leave out spin–orbit coupling.", "The remaining notes are on the crystal's structure and ground state.", "Nearly all the compounds of Fr from which the hull is built are copies of like elements' compounds, so a missing competing phase is likelier than usual.", "In our tests on five chlorides and bromides, the gap in r²SCAN with a U was up to 1.5 eV too narrow.", "r²SCAN+U+rVV10 can choose the wrong magnetic order, or give one to a crystal that really has none."], "caution": "Some of these results are doubtful; see the notes after them.", "structure": {"cell": {"a": 16.714, "b": 7.603, "c": 6.584, "beta": 106.39}, "sites": [["Fr", "4i", 0.2615, 0, 0.8286], ["Mn", "2a", 0, 0, 0], ["Mn", "4h", 0, 0.2599, 0.5], ["Cl", "4i", 0.0881, 0, 0.3925], ["Cl", "4i", 0.4027, 0, 0.5439], ["Cl", "8j", 0.0838, 0.2322, 0.8813]], "relaxed_in": "r²SCAN+U+rVV10 (U = 1.7 eV on Mn)", "starting_structure": "a guess, made by putting other elements into another crystal's structure, with its cell estimated from like compounds, by learned potentials and a fit to DFT's volumes"}, "values": {"neel_temperature_K": 4.1, "mean_field_temperature_K": 13, "curie_weiss_temperature_K": 8.0, "model_keeps_the_order": true, "magnon_bandwidth_meV": 2.5, "fastest_magnon_speed_km_per_s": 0.23, "mean_spins_with_what_they_induce_μB": {"Mn1": 5.0, "Mn2": 5.0}, "chief_couplings": [{"pair": "Mn2–Mn2", "distance_Å": 3.65, "neighbours": 1, "spins": "opposed", "J_meV": -0.98}, {"pair": "Mn2–Mn2", "distance_Å": 3.95, "neighbours": 1, "spins": "parallel", "J_meV": 0.62}, {"pair": "Mn1–Mn2", "distance_Å": 3.84, "neighbours": 4, "spins": "parallel", "J_meV": 0.98}, {"pair": "Mn1–Mn1", "distance_Å": 6.58, "neighbours": 2, "spins": "parallel", "J_meV": -0.46}]}, "ground_state": {"method": "r²SCAN+U+rVV10", "program": "dft", "energy_above_hull_meV_per_atom": 73, "magnetic_order": "antiferromagnetic"}, "notes_on_the_results": {"notes": ["They are fitted to E = −Σ J e·e over pairs of unit vectors, so a positive J favours parallel spins. There are 7 couplings, out to 8.3 Å, which take in those of longer bonds. Of the couplings, 3 are too small to tell from none, and taken as none. The fit misses the energies by 0.08 meV per spin, where those energies span 3.3 meV per spin. So large a misfit could hide weak couplings that matter, so the results are rough.", "All of one atom's couplings add up to: Mn1 +3.00, Mn2 +3.56 meV. In such a sum each counts as positive where it favours this order. In the model, parallel spins lie 0.65 meV per spin above this order, with the structure held.", "In the model this order is stable against every small turn, so no spiral, canting or other order lies lower.", "In one direction its order has next to no stiffness, since its layers or chains are hardly coupled or since couplings cancel, and a lone layer or chain of such spins never quite orders. So the Monte Carlo's figure is only an estimate: the temperature at which the order spreads across the finite sample that was simulated, or across one of its layers. Whether and where the real crystal orders would depend on its anisotropy and on quantum fluctuations, which are left out.", "The magnons are from linear spin-wave theory without anisotropy. The long waves' speed in the slowest direction couldn't be settled."]}, "run_times": {"this_property": ["r²SCAN+U+rVV10 single point, 12 runs (26 atoms, spin-polarised): from 52 s (12 k-points) to 2.3 min (18 k-points) on 16 vCPUs (Intel Xeon), summing to 18 min.", "r²SCAN+U+rVV10 single point, 3 runs (13 atoms, 24 k-points, spin-polarised): 1.8 to 3.1 min each on 4 vCPUs (Intel Xeon), summing to 6.7 min.", "UppASD, classical Heisenberg Monte Carlo temperature scan with the model's ground state and spin waves (6 spins and 14 couplings per cell, supercells of some thousands of spins): 31 s on 16 vCPUs (AMD EPYC).", "Together these used 5.5 vCPU-hours."]}}